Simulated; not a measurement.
{"formula": "YAgTe2", "space_group": "P-42_1m", "property": "surface energy and band edges", "of": {"face": "(1 0 0)", "termination": "Te, with YAg at 1.44 Å beneath it as cut"}, "method": {"name": "r²SCAN+rVV10 on a slab, with HSE06 for the band edges that are marked so", "program": "dft", "known_error": "In our tests on ten faces, ionisation energies were on average 0.4 eV off in HSE06 and 0.8 in r²SCAN, and up to 1.1 and 1.7 too low (MgO), and seven faces' affinities 0.3 and 0.4 eV off on average, and up to 0.9 and 1.2; the surface energy is untested."}, "notes": ["The cut breaks 6.1 Ag–Te (2.88 Å) and 6.1 Y–Te (3.02 Å) bonds per nm², for the two new faces together.", "The slab is bare and stoichiometric. A learned potential (PET-OMat) chose its cut and starting positions, from which r²SCAN+rVV10 relaxed it, with its middle held. A reconstruction may have been missed.", "The values leave out spin–orbit coupling.", "The remaining notes are on the crystal's structure and ground state.", "r²SCAN+rVV10 puts Cu's and Ag's filled d levels too high, so such a compound's gap is typically 0.6 to 1.1 eV too narrow, and can close."], "caution": "Some of these results are doubtful; see the notes after them.", "values": {"surface_energy_J_per_m2": 0.62, "ionisation_energy_eV": 5.65, "electron_affinity_eV": 4.58, "ionisation_energy_hse06_eV": 5.87, "electron_affinity_hse06_eV": 4.42, "gap_at_face_eV": 1.07, "tensile_surface_stress_averaged_over_directions_N_per_m": 0.9, "outer_atoms_move_out_from_slab_middle_A": {"Te": 0.29}}, "structure": {"cell": {"a": 7.114, "c": 4.633}, "sites": [["Ag", "2a", 0, 0, 0], ["Y", "2c", 0, 0.5, 0.2001], ["Te", "4e", 0.2026, 0.7026, 0.7129]], "relaxed_in": "r²SCAN+rVV10", "starting_structure": "a calculated one from the Materials Project", "slab": {"atoms": 24, "thickness_A": 21.3, "surface_cell": {"a": 4.63, "b": 7.11, "gamma": 90.0}}}, "ground_state": {"method": "r²SCAN+rVV10", "program": "dft", "energy_above_hull_meV_per_atom": 2, "magnetic_order": "none"}, "notes_on_the_results": {"notes": ["Relaxing forms new Ag–Te bonds of 3.19 Å in place of severed ones.", "It moves Ag atoms by up to 1.2 Å, so the values are of a face that has rearranged, and may no longer end as it was cut.", "The remaining notes are on the crystal's structure and ground state.", "Only estimates put some other structures of this formula higher, so one may still be lower. They rest on stored DFT results in the DFT code's r²SCAN, shifted by a fit to the scale of the DFT code's r²SCAN+rVV10. Only the shift depends on structures that a learned potential relaxed."]}, "run_times": {"this_property": ["The learned potential PET-OMat, first guess at the structure, which DFT may not use (8 atoms): 14 s on 4 vCPUs (AMD EPYC).", "The learned potential PET-OMat, screening and relaxations of candidate slabs, 3 runs (at most 128 atoms): from 37 s (1 face) to 3.1 min (12 faces) on 16 vCPUs (AMD EPYC), summing to 4.5 min.", "r²SCAN+rVV10 relaxation in a fixed cell, 2 runs (24 atoms, cell with vacuum): 43 s (9 k-points, 4 steps) and 1.7 min (6 k-points, 5 steps) on 4 vCPUs (Intel Xeon).", "r²SCAN+rVV10 relaxation in a fixed cell, 4 runs (cell with vacuum): from 23 s (16 atoms, 12 k-points, 5 steps) to 52 s (40 atoms, 6 k-points, 5 steps) on 16 vCPUs (AMD EPYC), summing to 2.5 min.", "r²SCAN+rVV10 single point, 9 runs: from 11 s (8 atoms, 54 k-points) to 80 s (24 atoms, 9 k-points, cell with vacuum) on 4 vCPUs, summing to 3.9 min.", "r²SCAN+rVV10 single point, 3 runs (cell with vacuum): from 16 s to 26 s (both of those: 40 atoms, 9 k-points) on 16 vCPUs (AMD EPYC), summing to 61 s.", "r²SCAN+rVV10 single point with band energies, 3 runs (cell with vacuum): from 25 s (40 atoms, 9 k-points, bands at 10 k-points) to 82 s (40 atoms, 9 k-points, bands at 16 k-points) on 16 vCPUs (AMD EPYC), summing to 2.8 min.", "r²SCAN+rVV10 single point with band energies, 2 runs (8 atoms, bands at 1 k-point): 6 s (45 k-points) and 8 s (64 k-points) on 4 vCPUs (AMD EPYC).", "HSE06 single point with band energies (8 atoms, 64 k-points, bands at 2 k-points): 20 s on 16 vCPUs (AMD EPYC).", "HSE06 single point, 3 runs (cell with vacuum): from 3.9 min (16 atoms, 6 k-points) to 9.9 min (24 atoms, 4 k-points) on 16 vCPUs (AMD EPYC), summing to 19 min.", "Together these used 8.6 vCPU-hours.", "These runs were for 3 cuts of its faces together."]}}